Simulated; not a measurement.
{"series": "Ions by the loss of NMe2 from AlMe₃₋ₙ(NMe2)ₙ, in the gas", "what_changes": "the number of Me ligands that NMe2 replaces, n", "about": "These values are gathered from the members' own records, and the series may have further members that aren't given here. A pair of members is compared in the methods that have both. The methods disagree on it if two put it in opposite orders, each by more than any stated margin, and it's otherwise too close to tell if one is within that margin. Signs are counted likewise. A percentage is null where the mean size is within the margin. Agreement between methods doesn't show that they're right.", "quantities": [{"quantity": "the threshold at 0 K of dissociative attachment, with the electron on what is lost, in eV", "methods_and_checks": ["A threshold is the least energy that an electron has to bring for the parts at rest, with no barrier or resonance calculated, and a negative one means that the step gives out energy. Single points in PySCF, in a triple-zeta basis with diffuse functions (quadruple zeta for CCSD(T)), on ωB97X-D3(BJ) structures, with a shared spin–orbit shift and, unless the value is vertical, zero-point energy. A member may never have been made. Each ion has the lowest form that any start reached. Other isomers weren't searched for, and may lie lower. Thresholds of attachment aren't checked against measurements."], "members": [{"member": "e⁻ + AlMe2(NMe2) → AlMe2 + NMe2⁻", "ωB97M-V": 3.68, "PBE0-D3(BJ)": 3.45, "r²SCAN-D4": 3.38, "B2GP-PLYP-D3(BJ)": 3.61, "CCSD(T)": 3.64}, {"member": "e⁻ + AlMe(NMe2)2 → AlMe(NMe2) + NMe2⁻", "ωB97M-V": 3.54, "PBE0-D3(BJ)": 3.29, "r²SCAN-D4": 3.19, "B2GP-PLYP-D3(BJ)": 3.45, "CCSD(T)": 3.47}, {"member": "e⁻ + Al(NMe2)3 → Al(NMe2)2 + NMe2⁻", "ωB97M-V": 3.61, "PBE0-D3(BJ)": 3.35, "r²SCAN-D4": 3.23, "B2GP-PLYP-D3(BJ)": 3.51, "CCSD(T)": 3.51}], "agreement": {"margin": 0.05, "all methods": {"on_each_member's_sign": {"agree": 3, "disagree": 0}, "on_each_pair's_order": {"agree": 2, "disagree": 0, "too_close_to_tell": 1}}, "PBE0-D3(BJ) against ωB97M-V": {"on_each_member's_sign": {"agree": 3, "disagree": 0}, "on_each_pair's_order": {"agree": 3, "disagree": 0}, "mean_difference": -0.247, "mean_absolute_difference_as_percent_of_the_mean_size": 6.8, "mean_absolute_difference_in_changes_between_members_as_percent_of_their_mean_size": 21.4}, "r²SCAN-D4 against ωB97M-V": {"on_each_member's_sign": {"agree": 3, "disagree": 0}, "on_each_pair's_order": {"agree": 2, "disagree": 0, "too_close_to_tell": 1}, "mean_difference": -0.343, "mean_absolute_difference_as_percent_of_the_mean_size": 9.5, "mean_absolute_difference_in_changes_between_members_as_percent_of_their_mean_size": 57.1}, "B2GP-PLYP-D3(BJ) against ωB97M-V": {"on_each_member's_sign": {"agree": 3, "disagree": 0}, "on_each_pair's_order": {"agree": 3, "disagree": 0}, "mean_difference": -0.0867, "mean_absolute_difference_as_percent_of_the_mean_size": 2.4, "mean_absolute_difference_in_changes_between_members_as_percent_of_their_mean_size": 21.4}, "CCSD(T) against ωB97M-V": {"on_each_member's_sign": {"agree": 3, "disagree": 0}, "on_each_pair's_order": {"agree": 2, "disagree": 0, "too_close_to_tell": 1}, "mean_difference": -0.07, "mean_absolute_difference_as_percent_of_the_mean_size": 1.9, "mean_absolute_difference_in_changes_between_members_as_percent_of_their_mean_size": 42.9}}}, {"quantity": "the threshold at 0 K of dissociative ionisation, in eV", "methods_and_checks": ["A threshold is the least energy that an electron has to bring for the parts at rest, with no barrier or resonance calculated, and a negative one means that the step gives out energy. Single points in PySCF, in a triple-zeta basis with diffuse functions (quadruple zeta for CCSD(T)), on ωB97X-D3(BJ) structures, with a shared spin–orbit shift and, unless the value is vertical, zero-point energy. A member may never have been made. Each ion has the lowest form that any start reached. Other isomers weren't searched for, and may lie lower. The check that follows covers only the members that are marked as within it. On 16 measured thresholds of dissociative ionisation (of halomethanes, three hydrides and three carbonyls), ωB97M-V is off by a mean of 0.25 eV (2.1%), which passes the limit of 3% that was set beforehand, as do its trends."], "members": [{"member": "e⁻ + AlMe2(NMe2) → AlMe2⁺ + NMe2 + 2 e⁻", "ωB97M-V": 10.14, "PBE0-D3(BJ)": 10.05, "r²SCAN-D4": 10.04, "B2GP-PLYP-D3(BJ)": 10.18, "CCSD(T)": 10.32}, {"member": "e⁻ + AlMe(NMe2)2 → AlMe(NMe2)⁺ + NMe2 + 2 e⁻", "ωB97M-V": 10.12, "PBE0-D3(BJ)": 10.01, "r²SCAN-D4": 9.98, "B2GP-PLYP-D3(BJ)": 10.11, "CCSD(T)": 10.25}, {"member": "e⁻ + Al(NMe2)3 → Al(NMe2)2⁺ + NMe2 + 2 e⁻", "ωB97M-V": 10.22, "PBE0-D3(BJ)": 10.11, "r²SCAN-D4": 10.06, "B2GP-PLYP-D3(BJ)": 10.18, "CCSD(T)": 10.29}], "agreement": {"margin": 0.05, "all methods": {"on_each_member's_sign": {"agree": 3, "disagree": 0}, "on_each_pair's_order": {"agree": 0, "disagree": 0, "too_close_to_tell": 3}}, "PBE0-D3(BJ) against ωB97M-V": {"on_each_member's_sign": {"agree": 3, "disagree": 0}, "on_each_pair's_order": {"agree": 2, "disagree": 0, "too_close_to_tell": 1}, "mean_difference": -0.103, "mean_absolute_difference_as_percent_of_the_mean_size": 1.0, "mean_absolute_difference_in_changes_between_members_as_percent_of_their_mean_size": 20.0}, "r²SCAN-D4 against ωB97M-V": {"on_each_member's_sign": {"agree": 3, "disagree": 0}, "on_each_pair's_order": {"agree": 1, "disagree": 0, "too_close_to_tell": 2}, "mean_difference": -0.133, "mean_absolute_difference_as_percent_of_the_mean_size": 1.3, "mean_absolute_difference_in_changes_between_members_as_percent_of_their_mean_size": 60.0}, "B2GP-PLYP-D3(BJ) against ωB97M-V": {"on_each_member's_sign": {"agree": 3, "disagree": 0}, "on_each_pair's_order": {"agree": 1, "disagree": 0, "too_close_to_tell": 2}, "mean_difference": -0.00333, "mean_absolute_difference_as_percent_of_the_mean_size": 0.3, "mean_absolute_difference_in_changes_between_members_as_percent_of_their_mean_size": 80.0}, "CCSD(T) against ωB97M-V": {"on_each_member's_sign": {"agree": 3, "disagree": 0}, "on_each_pair's_order": {"agree": 0, "disagree": 0, "too_close_to_tell": 3}, "mean_difference": 0.127, "mean_absolute_difference_as_percent_of_the_mean_size": 1.2, "mean_absolute_difference_in_changes_between_members_as_percent_of_their_mean_size": 110.0}}}, {"quantity": "the threshold at 0 K of dissociative attachment, with the electron on what remains, in eV", "methods_and_checks": ["A threshold is the least energy that an electron has to bring for the parts at rest, with no barrier or resonance calculated, and a negative one means that the step gives out energy. Single points in PySCF, in a triple-zeta basis with diffuse functions (quadruple zeta for CCSD(T)), on ωB97X-D3(BJ) structures, with a shared spin–orbit shift and, unless the value is vertical, zero-point energy. A member may never have been made. Each ion has the lowest form that any start reached. Other isomers weren't searched for, and may lie lower. Thresholds of attachment aren't checked against measurements."], "members": [{"member": "e⁻ + AlMe2(NMe2) → AlMe2⁻ + NMe2", "ωB97M-V": 3.22, "PBE0-D3(BJ)": 3.08, "r²SCAN-D4": 3.06, "B2GP-PLYP-D3(BJ)": 3.27, "CCSD(T)": 3.17}, {"member": "e⁻ + AlMe(NMe2)2 → AlMe(NMe2)⁻ + NMe2", "ωB97M-V": 2.93, "PBE0-D3(BJ)": 2.79, "r²SCAN-D4": 2.75, "B2GP-PLYP-D3(BJ)": 3.01, "CCSD(T)": 2.91}, {"member": "e⁻ + Al(NMe2)3 → Al(NMe2)2⁻ + NMe2", "ωB97M-V": 2.79, "PBE0-D3(BJ)": 2.65, "r²SCAN-D4": 2.59, "B2GP-PLYP-D3(BJ)": 2.9, "CCSD(T)": 2.8}], "agreement": {"margin": 0.05, "all methods": {"on_each_member's_sign": {"agree": 3, "disagree": 0}, "on_each_pair's_order": {"agree": 3, "disagree": 0}}, "PBE0-D3(BJ) against ωB97M-V": {"on_each_member's_sign": {"agree": 3, "disagree": 0}, "on_each_pair's_order": {"agree": 3, "disagree": 0}, "mean_difference": -0.14, "mean_absolute_difference_as_percent_of_the_mean_size": 4.7, "mean_absolute_difference_in_changes_between_members_as_percent_of_their_mean_size": 0.0}, "r²SCAN-D4 against ωB97M-V": {"on_each_member's_sign": {"agree": 3, "disagree": 0}, "on_each_pair's_order": {"agree": 3, "disagree": 0}, "mean_difference": -0.18, "mean_absolute_difference_as_percent_of_the_mean_size": 6.0, "mean_absolute_difference_in_changes_between_members_as_percent_of_their_mean_size": 9.3}, "B2GP-PLYP-D3(BJ) against ωB97M-V": {"on_each_member's_sign": {"agree": 3, "disagree": 0}, "on_each_pair's_order": {"agree": 3, "disagree": 0}, "mean_difference": 0.08, "mean_absolute_difference_as_percent_of_the_mean_size": 2.7, "mean_absolute_difference_in_changes_between_members_as_percent_of_their_mean_size": 14.0}, "CCSD(T) against ωB97M-V": {"on_each_member's_sign": {"agree": 3, "disagree": 0}, "on_each_pair's_order": {"agree": 3, "disagree": 0}, "mean_difference": -0.02, "mean_absolute_difference_as_percent_of_the_mean_size": 0.9, "mean_absolute_difference_in_changes_between_members_as_percent_of_their_mean_size": 14.0}}}]}